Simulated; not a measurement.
{"material": "amorphous Sn₇₃W₁₆In₁₁ oxide", "family": "amorphous oxide semiconductors", "design": {"base": "Sn", "second": "In", "second_percent": 11, "third": "W", "third_percent": 16, "fourth": null, "fourth_percent": 0}, "nominal_atomic_percent": {"In": 3.54, "O": 67.79, "Sn": 23.51, "W": 5.15}, "method": "One cell of this glass, which learned potentials quenched from the melt and DFT then relaxed. One cell's values scatter about the glass's. Springs kept the hot anions from pairing. So fast a quench leaves more disorder than a real glass has, and the composition may really crystallise or unmix. VASP then calculated the cells in r²SCAN+rVV10 at one k-point, without spin. A cell counts as relaxed if no force is over 0.15 eV/Å. A learned potential proposes how the ions follow a strain or a field, and directions in which it slides are pinned. That can leave one cell's modulus a fifth too high. The moduli are Voigt's averages, an upper bound. Neighbours are counted within 1.32 times the cation's usual distance to its three nearest anions, and their means are over the cations. The mean bond length averages each kind of bond's median. The formation energy is from the elements' crystals and molecules, whose runs had their own cutoff and k-meshes, with no correction. The electrons' responses are plain r²SCAN's. ε∞ is from our DFT code, by perturbation theory on a 3×3×3 mesh, with the cells as VASP had relaxed them. The ions' part of κ is VASP's, with Born charges from a finite field at one k-point. The spectrum is VASP's, of independent electrons on a 3×3×3 mesh, with the empty bands raised by HSE06's shift. Tauc's line is fitted where α is 30,000 to 200,000 per cm, and no gap is given where it ends well below the cells' lowest transitions. The index is at 633 nm, from our DFT code's ε∞, with that spectrum's dispersion.", "check_against_measurements": {"summary": "Against measurements on dense films and bulk glasses of oxides and oxynitrides, this method's mean error, and its root-mean-square error in a change, were: density 1% low and 5% (45 cases); Young's modulus 18% low and 21% (29 cases); index 1% high and 3% (34 cases); dielectric constant κ 3% low and 37% (76 cases); Tauc gap 13% low and 23% (31 cases, and 1 with no value). Over amorphous materials of all sorts, they were 1% high and 2% for 50 bond lengths, and 1% high and 13% for 53 coordination numbers. No formation energy or thermal conductivity was compared. Those cases had ε∞ from VASP's finite field at one k-point, so the index and κ with our DFT code's ε∞ haven't been compared with measurements.", "properties": {"density": {"bar": "met", "least_change_taken_as_resolved": "12%"}, "Young's modulus": {"bar": "missed, with an error in a change of 21% (23% among films), against a bar of 11% and 64% for predicting no change", "least_change_taken_as_resolved": "26%"}, "refractive index": {"bar": "missed, with an error in a change of 4.1% among films, against a bar of 3.5% and 19% for predicting no change", "least_change_taken_as_resolved": "7%"}, "dielectric constant κ": {"bar": "missed, with an error in a change of 37% (45% among films), against a bar of 15% and 90% for predicting no change", "least_change_taken_as_resolved": "57%"}, "mean bond length": {"bar": "missed, with an error in a change of 2.7% among films, against a bar of 2% and 22% for predicting no change", "least_change_taken_as_resolved": "4%"}, "mean coordination number": {"bar": "missed, with an error in a change of 13% (15% among films), against a bar of 10% and 69% for predicting no change", "least_change_taken_as_resolved": "17%"}}}, "atoms_in_the_cell": {"In": 4, "O": 69, "Sn": 24, "W": 5}, "density_g_per_cm3": 6.86, "youngs_modulus_gpa": 133.386, "mean_coordination": 5.97, "mean_bond_length_angstrom": 2.056, "formation_energy_ev_per_atom": -1.851, "static_dielectric_constant": 14.171, "refractive_index": 2.132, "tauc_gap_ev": 3.17, "bulk_modulus_gpa": 114.051, "shear_modulus_gpa": 51.103, "electronic_dielectric_constant": 4.339, "hse06_gap_between_levels_at_gamma_ev": 2.574, "failures": [], "structure_from_the_learned_potential": {"cubic_cell_side_angstrom": 10.917, "positions_angstrom": {"In": [[5.969, 0.102, 7.276], [4.406, 1.668, 4.474], [2.894, 8.239, 5.232], [9.229, 8.734, 1.894]], "O": [[7.885, 0.104, 8.231], [7.99, 9.717, 4.746], [5.59, 3.569, 4.346], [4.42, 6.321, 7.179], [10.102, 10.89, 9.911], [5.061, 0.678, 2.741], [7.675, 1.904, 3.204], [8.562, 6.755, 1.064], [7.54, 9.985, 1.761], [9.324, 4.13, 2.034], [10.89, 7.922, 0.799], [5.864, 9.037, 6.491], [6.922, 0.931, 10.717], [6.669, 3.704, 6.551], [0.793, 3.087, 6.696], [6.862, 6.876, 8.573], [1.325, 4.655, 1.974], [0.927, 8.841, 5.973], [2.065, 10.815, 1.525], [0.959, 1.922, 10.812], [1.534, 0.689, 7.441], [4.659, 7.114, 4.696], [9.217, 6.659, 9.329], [10.231, 10.399, 7.223], [4.632, 9.475, 0.664], [10.664, 0.401, 4.91], [8.819, 2.063, 5.999], [7.308, 4.881, 10.578], [6.889, 6.302, 5.818], [3.88, 7.096, 9.422], [6.115, 7.52, 0.118], [5.49, 9.374, 3.668], [7.778, 7.489, 3.368], [2.009, 6.579, 0.128], [1.283, 5.862, 8.515], [3.534, 2.735, 2.558], [9.156, 2.361, 0.345], [6.809, 4.73, 2.323], [0.379, 4.391, 4.569], [4.281, 5.539, 1.103], [8.624, 8.414, 7.057], [2.214, 3.454, 8.786], [6.453, 1.103, 5.224], [4.534, 1.584, 9.326], [10.033, 2.289, 8.485], [0.114, 8.457, 8.796], [9.772, 6.984, 5.513], [4.294, 1.123, 6.598], [1.646, 7.063, 3.911], [2.597, 10.14, 4.022], [1.805, 10.191, 9.808], [3.449, 4.916, 3.995], [3.262, 8.884, 7.256], [3.001, 8.076, 2.043], [7.111, 2.78, 8.929], [1.7, 6.229, 6.147], [8.169, 8.866, 10.316], [0.631, 2.135, 2.686], [9.719, 4.952, 7.216], [4.793, 4.327, 9.448], [5.579, 9.702, 9.031], [3.729, 4.03, 6.776], [8.333, 4.346, 4.512], [10.501, 10.722, 1.472], [2.451, 2.114, 4.991], [5.737, 2.944, 0.869], [10.771, 4.651, 10.359], [10.418, 6.427, 3.112], [10.559, 9.194, 3.489]], "Sn": [[6.471, 9.881, 10.868], [6.497, 8.07, 4.82], [0.278, 6.805, 9.995], [9.894, 9.294, 5.429], [4.029, 7.354, 0.466], [1.251, 6.795, 1.978], [0.001, 3.395, 1.055], [2.726, 2.301, 7.098], [6.893, 10.912, 3.453], [8.405, 6.4, 7.19], [0.193, 4.06, 8.401], [1.467, 9.618, 7.778], [3.242, 5.249, 8.452], [9.178, 9.422, 8.683], [10.617, 1.415, 6.665], [0.767, 0.06, 3.232], [8.566, 1.46, 9.567], [3.849, 9.951, 2.441], [8.51, 5.715, 2.963], [1.957, 3.479, 3.577], [5.073, 8.016, 8.052], [4.782, 4.29, 2.457], [4.862, 5.21, 5.545], [7.686, 3.027, 1.552]], "W": [[7.473, 2.928, 5.211], [5.602, 2.812, 9.91], [0.393, 6.119, 4.986], [0.791, 0.165, 0.079], [7.598, 6.581, 10.419]]}}, "structure_relaxed_by_dft": {"cubic_cell_side_angstrom": 10.888, "positions_angstrom": {"In": [[5.991, 0.086, 7.231], [4.375, 1.625, 4.461], [2.893, 8.179, 5.211], [9.208, 8.738, 1.886]], "O": [[7.878, 0.108, 8.206], [7.982, 9.702, 4.712], [5.576, 3.507, 4.304], [4.412, 6.292, 7.149], [10.064, 10.882, 9.883], [5.06, 0.698, 2.702], [7.661, 1.943, 3.192], [8.572, 6.729, 1.039], [7.533, 10.007, 1.733], [9.308, 4.152, 2.024], [10.863, 7.919, 0.815], [5.845, 8.999, 6.455], [6.852, 0.942, 10.647], [6.621, 3.744, 6.495], [0.817, 3.073, 6.676], [6.839, 6.812, 8.55], [1.317, 4.654, 1.971], [0.935, 8.822, 5.957], [2.065, 10.793, 1.526], [0.956, 1.925, 10.768], [1.541, 0.675, 7.429], [4.663, 7.062, 4.655], [9.192, 6.609, 9.276], [10.207, 10.377, 7.201], [4.614, 9.438, 0.651], [10.613, 0.423, 4.886], [8.795, 2.088, 6.017], [7.335, 4.799, 10.571], [6.896, 6.295, 5.775], [3.881, 7.067, 9.41], [6.097, 7.445, 0.129], [5.473, 9.371, 3.646], [7.735, 7.51, 3.301], [2.001, 6.587, 0.16], [1.319, 5.857, 8.525], [3.477, 2.705, 2.52], [9.106, 2.351, 0.356], [6.765, 4.774, 2.333], [0.351, 4.348, 4.566], [4.236, 5.514, 1.121], [8.566, 8.422, 7.064], [2.217, 3.438, 8.782], [6.459, 1.098, 5.208], [4.409, 1.571, 9.344], [9.985, 2.33, 8.448], [0.113, 8.424, 8.776], [9.693, 7.052, 5.466], [4.301, 1.099, 6.593], [1.638, 6.98, 3.961], [2.611, 10.138, 4.03], [1.808, 10.14, 9.789], [3.449, 4.867, 4.01], [3.263, 8.841, 7.239], [3.004, 8.057, 2.083], [7.02, 2.72, 8.843], [1.66, 6.2, 6.183], [8.139, 8.817, 10.292], [0.609, 2.134, 2.683], [9.855, 5.063, 7.064], [4.782, 4.294, 9.462], [5.584, 9.672, 8.991], [3.749, 3.99, 6.774], [8.322, 4.341, 4.485], [10.467, 10.702, 1.463], [2.429, 2.087, 4.982], [5.709, 2.917, 0.897], [10.733, 4.639, 10.323], [10.384, 6.412, 3.146], [10.572, 9.171, 3.47]], "Sn": [[6.449, 9.855, 10.829], [6.474, 8.051, 4.781], [0.276, 6.783, 9.987], [9.876, 9.265, 5.406], [4.01, 7.325, 0.483], [1.243, 6.79, 2.018], [0.003, 3.39, 1.053], [2.739, 2.276, 7.098], [6.886, 0.017, 3.432], [8.4, 6.414, 7.153], [0.225, 4.067, 8.363], [1.475, 9.578, 7.759], [3.262, 5.221, 8.448], [9.16, 9.408, 8.674], [10.599, 1.412, 6.65], [0.776, 0.075, 3.232], [8.529, 1.486, 9.528], [3.838, 9.942, 2.427], [8.481, 5.729, 2.96], [1.938, 3.471, 3.58], [5.056, 7.986, 8.025], [4.747, 4.243, 2.449], [4.886, 5.159, 5.539], [7.66, 3.091, 1.541]], "W": [[7.456, 2.919, 5.177], [5.552, 2.743, 9.907], [0.336, 6.065, 5.04], [0.789, 0.163, 0.075], [7.58, 6.524, 10.391]]}}, "run_times": ["r²SCAN response to a field in our DFT code, 4 runs (98 to 102 atoms): 29 to 39 s each on one H100."]}